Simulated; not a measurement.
{"formula": "PdBi2", "space_group": "C2/m", "property": "electron–phonon coupling and superconductivity", "method": {"name": "Harmonic phonons and their coupling to the electrons by linear response in r²SCAN, without spin–orbit coupling, and then the isotropic Eliashberg equations, with an assumed μ* of 0.13, the conventional value (arXiv:cond-mat/9604124), which we take at the phonons' root mean square energy", "program": "dft", "known_error": "In our tests on 39 superconductors it gave 0.3 to 5.5 times the measured transition temperature, and typically 1.3 times, on 20 its λ was typically 1.5 times the value inferred from experiment, and a few metals that hardly superconduct, or don't, got transitions of up to 12 K."}, "notes": ["The mesh of phonons stands for a supercell 12 Å wide. The electrons' smearing of 0.4 eV, with which the phonons were calculated, can hide a weak charge-density wave. For the sums over the Fermi surface, the phonons and their coupling were interpolated onto a much denser mesh.", "Spin–orbit coupling is left out, which may matter with Bi.", "Our own script gets the gap at 0 K, which is Δ and not 2Δ, from the isotropic transition by Mitrović's fit, the coherence length from that gap, and the penetration depth from λ and the plasma energy, as means over directions for a crystal without defects.", "The remaining notes are on the crystal's structure and ground state.", "A real form can lie above another if it is made at high pressure or temperature. DFT can also misrank two forms, as r²SCAN puts rutile above anatase, and hcp Co above bcc."], "structure": {"cell": {"a": 12.878, "b": 4.298, "c": 5.719, "beta": 103.34}, "sites": [["Pd", "4i", 0.2221, 0, 0.33], ["Bi", "4i", 0.1607, 0, 0.8148], ["Bi", "4i", 0.4269, 0, 0.7054]], "relaxed_in": "r²SCAN", "starting_structure": "a measured one from the Crystallography Open Database"}, "values": {"electron_phonon_coupling_lambda": 0.57, "lambda_by_the_element_that_moves": {"Pd": 0.12, "Bi": 0.46}, "three_lowest_branches_share_of_lambda_percent": 31, "most_strongly_coupled_share_of_the_zone_that_gives_half_of_lambda_percent": 45, "superconducting_temperature_K": 0.99, "superconducting_temperature_at_other_mu_star_K": {"0.10": 1.5, "0.16": 0.6}, "superconducting_temperature_anisotropic_K": 1.0, "superconducting_temperature_by_mcmillans_formula_K": 1.1, "superconducting_temperature_by_allen_and_dynes_formula_K": 1.1, "superconducting_gap_meV": 0.15, "gap_spread_percent": 45, "london_penetration_depth_nm": 52, "coherence_length_nm": 690, "sommerfeld_coefficient_with_phonon_enhancement_mJ_per_K2_per_mol_of_formula_units": 4.1, "states_of_both_spins_at_fermi_level_per_eV_per_atom": 0.37, "plasma_energy_eV": 4.8, "root_mean_square_fermi_speed_1e6_m_per_s": 0.79, "coupling_weighted_logarithmic_mean_phonon_energy_meV": 7.1, "coupling_weighted_root_mean_square_phonon_energy_meV": 8.5, "lambda_times_mean_square_phonon_energy_meV2": 41, "phonon_energy_below_which_half_of_lambda_lies_meV": 7.4, "highest_phonon_energy_meV": 20}, "measured": ["The measured electron–phonon coupling is 0.54, by McMillan's formula from the critical temperature, on a single crystal (Das et al., arXiv:2202.10859, 2022).", "The measured superconducting critical temperature is 1.7 K (quoted by Das et al., arXiv:2202.10859, 2022).", "The measured Sommerfeld coefficient is 3.6 mJ/K² per mole of formula units, from the heat capacity, on a single crystal (Das et al., arXiv:2202.10859, 2022).", "The coupling isn't measured directly. It is fitted to a tunnelling spectrum, or worked out from the critical temperature with an assumed Coulomb repulsion.", "A measured coefficient includes the enhancement of the electrons' mass by phonons and by spin fluctuations.", "Measured: Sommerfeld coefficient 1.2 mJ/(K² mol of atoms) (from the heat capacity, on a single crystal).", "Measured: electron–phonon coupling constant 0.54 (alpha, monoclinic centrosymmetric, single crystal, by McMillan's formula, heat capacity with McMillan analysis).", "Measured: superconducting temperature 1.7 K (α)."], "ground_state": {"method": "r²SCAN", "program": "dft", "energy_above_hull_meV_per_atom": 18, "magnetic_order": "none"}, "notes_on_the_results": {"notes": ["The anisotropic transition temperature is from equations that let the gap vary over the Fermi surface, and follow the density of states away from the Fermi level. At a quarter of that temperature, the middle 90% of the states at the Fermi level have gaps of 0.12 to 0.19 meV, a spread of 45% of their mean.", "With an eighth of the points on the mesh for the Fermi surface, λ comes out within 1%, and the transition within 0.1 K. The full mesh's density of states is within 3% of the converged one. The phonons' own mesh wasn't refined. The phonons were calculated directly at none of the wavevectors that would double the primitive cell, so an instability there could be missed.", "The remaining notes are on the crystal's structure and ground state.", "The crystal lies 18 meV per atom above another structure of this formula, one from Alexandria in space group Fm-3m."]}, "run_times": {"this_property": ["r²SCAN single point, 2 runs (6 atoms): 6 s (72 k-points) and 27 s (588 k-points) on 4 vCPUs.", "r²SCAN relaxation (6 atoms, 270 k-points, 2 steps): 7 s on 16 vCPUs (AMD EPYC).", "r²SCAN DFPT electron–phonon coupling with its ground state, Boltzmann resistivity and Eliashberg equations (6 atoms, 243 k-points, 9-point q-mesh, 4,608-point fine k- and q-mesh): 31 min on 60 vCPUs (AMD EPYC).", "Together these used 31 vCPU-hours."]}}